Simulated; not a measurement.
{"formula": "TiGeTe6", "space_group": "C2/m", "property": "point defect", "of": {"defect": "Ge vacancy"}, "method": {"name": "r²SCAN+rVV10 supercell at one k-point, searched from several starting structures in PBEsol, corrected for its size, and set against HSE06's band edges", "program": "VASP 6.6.1, with our DFT code for the band edges and the permittivity, and pydefect 0.10.1 for the correction"}, "notes": ["Charges from +2 to −2 were calculated, in a supercell of 80 atoms whose images lie 12.1 Å apart. There, at one mean-value k-point, away from Γ, VASP relaxed eleven defect structures with PBEsol, and then, with r²SCAN+rVV10, the best at each charge that the defect held. A relaxation stops, often at its first step in the second functional, once it is predicted to gain under 4 meV more in the first or 8 meV in the second, and that gain is counted. One that runs out of steps may have up to 50 meV left. The size correction (after Kumagai and Oba) uses a static permittivity of 9 to 66 by axis, from our DFT code's perturbation theory with r²SCAN. That functional gives this crystal a direct gap of only 0.53 eV, so the permittivity is a rough one, from a coarse k-mesh that avoids the points of high symmetry.", "Two or more of the vacancy's holes can bond the anions around it in many ways, and the search began from few of those. In our tests on cations' vacancies a wider one lowered some states by over 1 eV, and changed the stable charges of 25 of 38, mostly by adding a positive one low in the gap. So at the charges that hold that many holes the energy may be too high, and a stable charge or a level may be missing or wrong. Whether a charge more positive than −1 is stable isn't known, since that turns on an energy that this method can't give."], "caution": "Some of these results are doubtful; see the notes after them.", "structure": {"cell": {"a": 14.289, "b": 3.916, "c": 17.631, "beta": 104.96}, "sites": [["Ti", "4i", 0.2357, 0, 0.2598], ["Ge", "4i", 0.2203, 0, 0.4066], ["Te", "4i", 0.0893, 0, 0.1163], ["Te", "4i", 0.1281, 0, 0.6545], ["Te", "4i", 0.1831, 0, 0.8202], ["Te", "4i", 0.3456, 0, 0.9812], ["Te", "4i", 0.3746, 0, 0.5361], ["Te", "4i", 0.4149, 0, 0.7459]], "relaxed_in": "r²SCAN+rVV10", "starting_structure": "a calculated one from the Materials Project"}, "values": {"host_band_gap_eV": 0.56, "stable_charges": [-1, -2], "further_charges_may_be_stable": true, "transition_levels": [{"charges": "-1/-2", "above_valence_band_eV": null, "below_conduction_band_eV": null}], "formation_energy_with_fermi_level_at_valence_band_top_eV": {"-1": null, "-2": 1.46}, "formation_energy_with_fermi_level_in_mid_gap_eV": 0.9, "growth_for_these_energies": {"favours_the_defect": "most", "chemical_potentials_from_elements_at_0_K_eV": {"Ge": -0.24}, "in_equilibrium_with": ["elemental Te", "solid TiTe₂ from the Materials Project"]}, "opposite_growth": {"chemical_potentials_from_elements_at_0_K_eV": {"Ge": -0.1}, "in_equilibrium_with": ["solid GeTe from Alexandria", "solid TiTe₂ from the Materials Project"], "adds_to_formation_energy_eV": 0.14}}, "ground_state": {"method": "r²SCAN+rVV10", "program": "our DFT code", "energy_above_hull_meV_per_atom": 0, "magnetic_order": "none"}, "notes_on_the_results": {"notes": ["Aligned by the mean electrostatic potential, HSE06's valence-band top lies 0.06 eV below r²SCAN+rVV10's, and its conduction-band bottom 0.12 eV above r²SCAN+rVV10's, whose gap is 0.38 eV with the supercell's settings. These values leave out spin–orbit coupling, which narrows the ground state's gap by 0.05 eV. Unless it is said below, a deep level stays put while those edges move, so its depth changes by that edge's shift.", "The level (−1/−2) isn't settled: at a charge of −1, its hole might trap itself in so polar a crystal, and no distortion that would trap it was calculated. It isn't known whether the defect can turn positive.", "At a charge of −2, its nearest Ti (at first 2.65 Å away) moves about 0.05 Å outwards, and its 3 nearest Te (at first 2.73 Å away) move by up to 0.2 Å outwards.", "These further numbers aren't settled. With a calculated band mass of 0.52 free-electron masses, a hydrogen-like model would bind the hole at a charge of −1 by roughly 0.036 eV.", "These numbers aren't settled, and are only for information. With the Fermi level at the valence-band top, the formation energy came out at 1.42 eV or less at a charge of 0 and 1.42 eV or less at −1. A bound isn't a run's energy, but that of the next charge with a weakly bound carrier added.", "The remaining notes are on the crystal's structure and ground state.", "In r²SCAN+rVV10, a gap as narrow as this crystal's is often half the real one, or less."], "on_the_method": {"known_error": "This sort of defect wasn't checked systematically, but donors' levels deeper than 0.1 eV were 0.4 eV from measured ones on average, and anion vacancies' 0.6 eV; formation energies were 0.5 eV off for Schottky and Frenkel pairs, nearly all in halides, and a like calculation of neutral oxygen vacancies was 0.8 eV off."}}, "run_times": {"this_property": ["Our DFT code, r²SCAN single point (16 atoms, 24 k-points): 12 s on 4 vCPUs (AMD EPYC).", "Our DFT code, r²SCAN single point (16 atoms, 90 k-points): 7 s on 16 vCPUs (AMD EPYC).", "Our DFT code, r²SCAN single point with band energies, 4 runs (16 atoms, 60 k-points): from 11 s (bands at 11 k-points) to 37 s (bands at 88 k-points) on 16 vCPUs (AMD EPYC), summing to 91 s.", "Our DFT code, HSE06 single point with band energies (16 atoms, 40 k-points, bands at 9 k-points): 6.9 min on 32 vCPUs (AMD EPYC).", "Our DFT code, HSE06 single point (16 atoms, 40 k-points): 4.3 min on 32 vCPUs (AMD EPYC).", "Our DFT code, r²SCAN single point with band energies (16 atoms, 48 k-points, bands at 4 k-points): 25 s on 4 vCPUs (AMD EPYC).", "Our DFT code, r²SCAN DFPT permittivity and Born charges with their ground state (16 atoms, 24 k-points): 7.0 min on 16 vCPUs (AMD EPYC).", "Our DFT code, r²SCAN DFPT Γ-point phonons with their ground state (16 atoms, 24 k-points): 36 min on 16 vCPUs (AMD EPYC).", "pydefect, finite-size charge corrections, 9 runs: 3 to 4 s each on 4 vCPUs (AMD EPYC), summing to 30 s.", "Its runs, timed or not, include those on the perfect crystal, and any on an element, but not those behind its hull of competing phases."]}}